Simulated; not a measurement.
{"formula": "Ba3HfTa4O15", "space_group": "Pc", "property": "electric field gradients and quadrupole couplings", "method": {"name": "r²SCAN", "program": "dft", "known_error": "In our tests on 74 crystals, 83 quadrupole couplings of various elements lay typically 10% from the measured ones, and within 25% four times in five, though small ones can be far off."}, "notes": ["The gradients are for atoms at rest. Vzz is the tensor's principal value of largest size. A coupling is the size of eQVzz/h, for the isotope's tabulated quadrupole moment Q (Stone, IAEA, INDC(NDS)-0833, 2021). A site's number counts its element's sites in the structure's order.", "Spin–orbit coupling is left out, which can move the gradients at and beside Hf and Ta. In our tests it moved some heavy elements' by next to nothing, and Bi's in Bi₂Se₃ by over half.", "The remaining notes are on the crystal's structure and ground state.", "The gap in r²SCAN is typically 20 to 30% too narrow, by our tests."], "caution": "Some of these results are doubtful; see the notes after them.", "structure": {"cell": {"a": 3.995, "b": 12.711, "c": 12.732, "beta": 89.94}, "sites": [["Ba", "2a", 0, 0.0658, 0], ["Ba", "2a", -0.0047, 0.4364, 0.317], ["Ba", "2a", 0.004, 0.249, 0.6614], ["Hf", "2a", 0.5069, 0.174, 0.4455], ["Ta", "2a", 0.4778, 0.251, 0.165], ["Ta", "2a", 0.4971, 0.4623, 0.5845], ["Ta", "2a", 0.5009, 0.0375, 0.7406], ["Ta", "2a", 0.4986, 0.3225, 0.8779], ["O", "2a", 0.007, 0.1627, 0.4649], ["O", "2a", 0.0076, 0.4601, 0.5927], ["O", "2a", 0.0078, 0.3319, 0.8713], ["O", "2a", 0.007, 0.0458, 0.7462], ["O", "2a", 0.005, 0.2482, 0.1611], ["O", "2a", 0.5085, 0.3215, 0.5287], ["O", "2a", 0.507, 0.4675, 0.9477], ["O", "2a", 0.5086, 0.3976, 0.7362], ["O", "2a", 0.5061, 0.022, 0.3843], ["O", "2a", 0.5071, 0.1063, 0.6034], ["O", "2a", 0.5071, 0.1877, 0.8036], ["O", "2a", 0.5095, 0.4044, 0.1642], ["O", "2a", 0.5094, 0.095, 0.1651], ["O", "2a", 0.5098, 0.243, 0.0074], ["O", "2a", 0.508, 0.2668, 0.3162]], "relaxed_in": "r²SCAN", "starting_structure": "a calculated one from the Materials Project"}, "values": {"sites": {"Ba1": {"Vzz_1e21_V_per_m2": 10.5, "asymmetry": 0.78, "isotope": "137Ba", "quadrupole_coupling_size_MHz": 60.0, "highest_NQR_line_MHz": 32.9}, "Ba2": {"Vzz_1e21_V_per_m2": 7.24, "asymmetry": 0.57, "isotope": "137Ba", "quadrupole_coupling_size_MHz": 41.3, "highest_NQR_line_MHz": 21.7}, "Ba3": {"Vzz_1e21_V_per_m2": 2.39, "asymmetry": 0.48, "isotope": "137Ba", "quadrupole_coupling_size_MHz": 13.6, "highest_NQR_line_MHz": 7.08}, "Hf": {"Vzz_1e21_V_per_m2": -27.0, "asymmetry": 0.73, "isotope": "177Hf", "quadrupole_coupling_size_MHz": 2198, "highest_NQR_line_MHz": 444}, "Ta1": {"Vzz_1e21_V_per_m2": -8.95, "asymmetry": 0.09, "isotope": "181Ta", "quadrupole_coupling_size_MHz": 686, "highest_NQR_line_MHz": 147}, "Ta2": {"Vzz_1e21_V_per_m2": -19.7, "asymmetry": 0.52, "isotope": "181Ta", "quadrupole_coupling_size_MHz": 1506, "highest_NQR_line_MHz": 314}, "Ta3": {"Vzz_1e21_V_per_m2": -17.5, "asymmetry": 0.43, "isotope": "181Ta", "quadrupole_coupling_size_MHz": 1341, "highest_NQR_line_MHz": 282}, "Ta4": {"Vzz_1e21_V_per_m2": -8.09, "asymmetry": 0.27, "isotope": "181Ta", "quadrupole_coupling_size_MHz": 620, "highest_NQR_line_MHz": 132}, "O1": {"Vzz_1e21_V_per_m2": 1.14, "asymmetry": 0.26, "Vzz_axis": "at 86° to its shortest bond (to Hf)", "isotope": "17O", "quadrupole_coupling_size_MHz": 0.705, "highest_NQR_line_MHz": 0.209}, "O2": {"Vzz_1e21_V_per_m2": 2.26, "asymmetry": 0.85, "Vzz_axis": "along a (towards a neighbouring Ta)", "isotope": "17O", "quadrupole_coupling_size_MHz": 1.4, "highest_NQR_line_MHz": 0.38}, "O3": {"Vzz_1e21_V_per_m2": 2.55, "asymmetry": 0.53, "Vzz_axis": "along a (towards a neighbouring Ta)", "isotope": "17O", "quadrupole_coupling_size_MHz": 1.58, "highest_NQR_line_MHz": 0.451}, "O4": {"Vzz_1e21_V_per_m2": 2.52, "asymmetry": 0.66, "Vzz_axis": "along a (towards a neighbouring Ta)", "isotope": "17O", "quadrupole_coupling_size_MHz": 1.56, "highest_NQR_line_MHz": 0.437}, "O5": {"Vzz_1e21_V_per_m2": -1.84, "asymmetry": 0.52, "Vzz_axis": "at 88° to its shortest bond (to Ta)", "isotope": "17O", "quadrupole_coupling_size_MHz": 1.14, "highest_NQR_line_MHz": 0.326}, "O6": {"Vzz_1e21_V_per_m2": 1.05, "asymmetry": 0.69, "Vzz_axis": "at 28° to its shortest bond (to Ta)", "isotope": "17O", "quadrupole_coupling_size_MHz": 0.65, "highest_NQR_line_MHz": 0.181}, "O7": {"Vzz_1e21_V_per_m2": 1.87, "asymmetry": 0.7, "Vzz_axis": "at 19° to its shortest bond (to Ta)", "isotope": "17O", "quadrupole_coupling_size_MHz": 1.16, "highest_NQR_line_MHz": 0.321}, "O8": {"Vzz_1e21_V_per_m2": 2.86, "asymmetry": 0.27, "Vzz_axis": "towards a neighbouring Ta", "isotope": "17O", "quadrupole_coupling_size_MHz": 1.77, "highest_NQR_line_MHz": 0.523}, "O9": {"Vzz_1e21_V_per_m2": -2.2, "asymmetry": 0.24, "Vzz_axis": "along a", "isotope": "17O", "quadrupole_coupling_size_MHz": 1.36, "highest_NQR_line_MHz": 0.404}, "O10": {"Vzz_1e21_V_per_m2": 1.21, "asymmetry": 0.82, "Vzz_axis": "towards a neighbouring Hf", "isotope": "17O", "quadrupole_coupling_size_MHz": 0.75, "highest_NQR_line_MHz": 0.204}, "O11": {"Vzz_1e21_V_per_m2": 2.64, "asymmetry": 0.42, "Vzz_axis": "towards a neighbouring Ta", "isotope": "17O", "quadrupole_coupling_size_MHz": 1.63, "highest_NQR_line_MHz": 0.474}, "O12": {"Vzz_1e21_V_per_m2": 1.58, "asymmetry": 0.37, "Vzz_axis": "towards a neighbouring Ta", "isotope": "17O", "quadrupole_coupling_size_MHz": 0.981, "highest_NQR_line_MHz": 0.287}, "O13": {"Vzz_1e21_V_per_m2": 1.59, "asymmetry": 0.22, "Vzz_axis": "towards a neighbouring Ta", "isotope": "17O", "quadrupole_coupling_size_MHz": 0.985, "highest_NQR_line_MHz": 0.293}, "O14": {"Vzz_1e21_V_per_m2": 1.09, "asymmetry": 0.97, "Vzz_axis": "at 17° to its shortest bond (to Ta)", "isotope": "17O", "quadrupole_coupling_size_MHz": 0.675, "highest_NQR_line_MHz": 0.179}, "O15": {"Vzz_1e21_V_per_m2": -0.57, "asymmetry": 0.74, "Vzz_axis": "at 73° to its shortest bond (to Ta)", "isotope": "17O", "quadrupole_coupling_size_MHz": 0.351, "highest_NQR_line_MHz": 0.097}}}, "ground_state": {"method": "r²SCAN", "program": "dft", "energy_above_hull_meV_per_atom": 5, "magnetic_order": "none"}, "notes_on_the_results": {"notes": ["By Löwdin's projections, O11's p orbital along the axis of Vzz holds 1.61 electrons, and the two across it 1.68 each on average; O3's p orbital along the axis of Vzz holds 1.61 electrons, and the two across it 1.68 each on average; O8's p orbital along the axis of Vzz holds 1.62 electrons, and the two across it 1.69 each on average. These counts move charge from anions to cations, so they compare only between sites with like neighbours, and to about 0.03 electron. In our tests an imbalance of under 0.2 electron followed the gradient poorly.", "Where the asymmetry is near 1, Vzz's sign and axis say little."]}, "run_times": {"this_property": ["r²SCAN single point with electric field gradients (46 atoms, 84 k-points): 50 s on 16 vCPUs (AMD EPYC).", "r²SCAN single point (46 atoms, 84 k-points): 93 s on 16 vCPUs (AMD EPYC).", "Together these used 38 vCPU-minutes."]}}